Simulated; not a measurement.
{"conductor": "CoSi2 (fluorite)", "boundary": "Σ9 (221)[1-10] symmetric tilt boundary", "disorientation_deg": 38.9, "guest": "P in place of Si", "series": ["The resistance that guests add to the Σ9 (221)[1-10] symmetric tilt boundary of CoSi2 (fluorite)", "The resistance that P adds to conductors' grain boundaries"], "method": "Landauer transmission at zero bias between two semi-infinite perfect crystals, from plane-wave PAW DFT in our DFT code, in r²SCAN, PBEsol and LAK (the meta-GGA of Lebeda, Aschebrock and Kümmel), all on one structure. The junction's potential comes from a slab of 166 atoms, with about 15 Å or more of each crystal, k-points that span 38 Å or more, a Gaussian smearing of 0.1 eV and no search for lower electronic states. Each crystal's potential comes from a bulk run of its own. The plane waves fade out smoothly around 510 eV in r²SCAN, 390 eV in PBEsol and 570 eV in LAK. The conductance per area, G, is averaged over the electrons' energies at 300 K, with the atoms at rest, and is summed over 536 inequivalent k-points in r²SCAN, which the program refined. With G₁ and G₂ the perfect crystals' ballistic conductances, the specific resistance is 1/G − (1/G₁ + 1/G₂)/2, a formula that takes the arriving electrons' directions to be randomised. 1 fΩ m² is 10⁻¹⁵ Ω m². Those sizes and methods are of the cell with 2.36 guests per nm². The clean boundary has the same cutoffs, in its own repeat.", "structure_found_by": "The clean boundary is flat, ordered and at 0 K. 718 trials on interatomic potentials, ranked by the learned potential PET-MAD, proposed its forms, at the crystal's own composition. r²SCAN relaxed the best in a periodic bicrystal, whose boundaries are about 12 Å apart, and this is the lowest that ended soundly, or the simplest that ties with it. It was then set between two perfect crystals at r²SCAN's lattice, which were held at the offset of that bicrystal's grains, and r²SCAN relaxed the 19 Å between them again, in a slab with about 7 Å or more of each. At 0.79 guests per nm², a learned potential proposed the guest's sites, r²SCAN relaxed 7 of them, and the lowest sound one was taken. Each denser cell starts from that site in a smaller repeat, with no new search, so it needn't be the lowest form at its coverage, and whether it would form wasn't calculated. Every cell was relaxed as a bicrystal with guests at one of its two boundaries, whose grains could part and slide, and then between perfect crystals as the clean one was. The guests are an ordered array, and not a random one. The dilute guest had no moment over 0.1 μB, so no cell has spin.", "tests": "On 15 ordered grain boundaries in 11 conductors, 25 Å of each crystal in the slab changed the resistance by at most 0.5%. Relaxing a region about 10 Å thicker around each of those boundaries changed its resistance by at most 2%. As a second code, SIESTA with TBtrans repeated 200 of our smaller ordered boundaries in PBEsol, on the same structures and by the same formula. Of those, 95 had a guest, and 183 were drawn at random. It gave no result on 2 more. Our DFT code's whole resistance differed from SIESTA's by a median 1.3%, and by at most 20%. In seven null tests, in which the guest was the host's own atom in a shaken supercell, the resistance came within 1.5% of the clean boundary's, and our margin for a real change is twice that. Without the refined run, what the guests add in the main method moved by a median 0.2% of the clean boundary's resistance, and by at most 3%, in 51 cells of 19 cases. A null test at copper's coherent twin was then 3.6% off, so without that run the margin is 7% at a boundary that reflects under a tenth.", "lab_check": "We found no usable measurement of what a known amount of an impurity adds to a boundary's resistance. On elemental metals' clean boundaries this method missed its lab check, as in earlier studies, since real polycrystals resisted up to several times as much.", "the_dilute_site": {"about": "In r²SCAN, PBEsol and RPBE, on r²SCAN's structures, scaled to each method's lattice, at a fixed length and at 0 K. A negative energy favours the boundary over the guest's lowest such site in the bulk. In 20 tests, twice the area moved such an energy by about 0.04 eV on average (3 to 6% of the mean size), and by 0.2 eV at most. The lab check above isn't of these energies.", "sort": "in place of Si", "distance_from_the_boundary's_plane_A": 0.26, "segregation_energy_eV": {"r²SCAN": -0.34, "PBEsol": -0.3, "RPBE": -0.34}}, "by_coverage": [{"guests_per_nm2": 0.79, "guests'_spacing_along_their_rows_and_between_those_A": [11.3, 11.2], "doubts": ["Some of these results are doubtful; see the notes after them."], "results": {"r²SCAN": {"specific_resistance_fOhm_m2": 1.89, "conductance_per_fOhm_m2": 0.321, "perfect_crystal's_ballistic_conductance_per_fOhm_m2": 0.813, "percent_of_channels_reflected": 60.5, "program's_estimate_of_the_k_sum's_error_in_the_conductance_percent": 0.7}, "PBEsol": {"specific_resistance_fOhm_m2": 1.8, "conductance_per_fOhm_m2": 0.3307, "perfect_crystal's_ballistic_conductance_per_fOhm_m2": 0.82, "percent_of_channels_reflected": 59.7, "program's_estimate_of_the_k_sum's_error_in_the_conductance_percent": 0.7}, "LAK": {"specific_resistance_fOhm_m2": 1.95, "conductance_per_fOhm_m2": 0.3139, "perfect_crystal's_ballistic_conductance_per_fOhm_m2": 0.806, "percent_of_channels_reflected": 61.1, "program's_estimate_of_the_k_sum's_error_in_the_conductance_percent": 0.8}}, "clean_boundary's_specific_resistance_fOhm_m2": {"r²SCAN": 1.98, "PBEsol": 1.9, "LAK": 2.05}, "added_resistance_fOhm_m2": {"r²SCAN": -0.1, "PBEsol": -0.09, "LAK": -0.11}, "added_as_percent_of_the_clean": {"r²SCAN": -5, "PBEsol": -5, "LAK": -5}, "agreement": "All 3 methods with a value have it lower the resistance, by 5%.", "in_r²SCAN": {"guest's_neighbours_within_1.25_times_its_shortest_bonds_A": {"Co": [2.16, 2.19, 2.19], "Si": [2.28, 2.59, 2.59, 2.65]}, "widening_over_the_clean_boundary_A": -0.01, "grains'_slide_from_the_start_A": 0.04, "largest_change_in_a_distance_under_3.5_A_from_the_start_A": 0.01, "guest's_Bader_charge_e": -0.67}, "notes_on_the_results": {"doubts": ["In r²SCAN and PBEsol and LAK this cell or the clean one lacks the second, refined self-consistent run, so their difference is less sure."]}}, {"guests_per_nm2": 2.36, "guests'_spacing_along_their_rows_and_between_those_A": [3.8, 11.3], "doubts": ["Some of these results are doubtful; see the notes after them."], "results": {"r²SCAN": {"specific_resistance_fOhm_m2": 1.87, "conductance_per_fOhm_m2": 0.3223, "perfect_crystal's_ballistic_conductance_per_fOhm_m2": 0.812, "percent_of_channels_reflected": 60.3, "program's_estimate_of_the_k_sum's_error_in_the_conductance_percent": 0.7}, "PBEsol": {"specific_resistance_fOhm_m2": 1.79, "conductance_per_fOhm_m2": 0.332, "perfect_crystal's_ballistic_conductance_per_fOhm_m2": 0.82, "percent_of_channels_reflected": 59.5, "program's_estimate_of_the_k_sum's_error_in_the_conductance_percent": 0.7}, "LAK": {"specific_resistance_fOhm_m2": 1.93, "conductance_per_fOhm_m2": 0.3159, "perfect_crystal's_ballistic_conductance_per_fOhm_m2": 0.806, "percent_of_channels_reflected": 60.8, "program's_estimate_of_the_k_sum's_error_in_the_conductance_percent": 0.7}}, "clean_boundary's_specific_resistance_fOhm_m2": {"r²SCAN": 1.98, "PBEsol": 1.9, "LAK": 2.05}, "added_resistance_fOhm_m2": {"r²SCAN": -0.11, "PBEsol": -0.1, "LAK": -0.13}, "added_as_percent_of_the_clean": {"r²SCAN": -6, "PBEsol": -5, "LAK": -6}, "agreement": "All 3 methods with a value have it lower the resistance, by 5% to 6%.", "in_r²SCAN": {"guest's_neighbours_within_1.25_times_its_shortest_bonds_A": {"Co": [2.16, 2.21, 2.21], "Si": [2.26, 2.59, 2.61, 2.61]}, "widening_over_the_clean_boundary_A": -0.02, "grains'_slide_from_the_start_A": 0.14, "largest_change_in_a_distance_under_3.5_A_from_the_start_A": 0.13, "guest's_Bader_charge_e": -0.7}, "notes_on_the_results": {"doubts": ["In r²SCAN and PBEsol and LAK this cell or the clean one lacks the second, refined self-consistent run, so their difference is less sure."]}}], "the_boundary": {"about": "In r²SCAN, for the clean boundary in the periodic bicrystal. A bond joins unlike atoms within 2.88 Å. An atom is disturbed if its neighbours lie, as a root mean square, over a tenth of the shortest bond from their places in either grain.", "lattice_constants_A": [5.316, 5.316, 5.316], "energy_J_m2": 0.974, "excess_volume_A3_per_A2": 0.09, "repeat's_area_A2": 42.4, "the_boundary's_plane_is": "a glide plane", "disturbed_atoms_per_nm2": 51.9, "net_bonds_missing_per_nm2": 9.4, "shortest_distances_A": {"bicrystal": {"Co–Co": 2.78, "Co–Si": 2.17, "Si–Si": 2.36}, "bulk": {"Co–Co": 3.76, "Co–Si": 2.3, "Si–Si": 2.66}}}, "structure_at_2.36_guests_per_nm2": {"guest's_place_among_the_atoms_between_counted_from_0": 31, "repeat_in_the_plane_A": [[3.7587, 0.0, 0.0], [0.0, 11.276, 0.0]], "lower_crystal": {"fills_the_heights_below_A": 2.931, "vectors_A": [[-3.7587, 0.0, 0.0], [0.0, -11.276, 0.0], [1.8793, 3.1322, 0.8859]], "atoms_A": [["Co", 0.941, 1.881, -0.391], ["Si", 0.941, 1.255, 1.823], ["Si", 0.941, 0.002, 6.253]]}, "atoms_between_A": [["Co", 0.941, 3.14, 3.152], ["Si", 2.82, 1.888, 3.586], ["Si", 0.94, 7.513, 3.602], ["Co", 2.82, 6.26, 4.04], ["Si", 0.94, 5.01, 4.505], ["Si", 2.82, 10.66, 4.486], ["Co", 0.94, 9.403, 4.915], ["Si", 2.82, 8.14, 5.369], ["Si", 0.94, 2.525, 5.371], ["Co", 2.82, 1.279, 5.801], ["Si", 0.94, 0.019, 6.227], ["Si", 2.82, 5.63, 6.254], ["Co", 0.94, 4.38, 6.742], ["Si", 0.94, 8.759, 7.115], ["Si", 2.82, 3.118, 7.181], ["Co", 2.82, 7.501, 7.588], ["Si", 2.82, 0.648, 8.01], ["Si", 0.94, 6.249, 8.077], ["Co", 0.94, 10.665, 8.418], ["Si", 2.82, 9.419, 8.85], ["Si", 0.94, 3.753, 8.937], ["Co", 2.82, 2.478, 9.445], ["Si", 2.82, 6.928, 9.758], ["Si", 0.94, 1.236, 9.817], ["Co", 0.94, 5.637, 10.381], ["Si", 2.82, 4.371, 10.522], ["Si", 0.94, 10.03, 10.562], ["Co", 2.819, 8.843, 11.109], ["Si", 0.94, 7.679, 11.39], ["Si", 2.819, 1.928, 11.711], ["Co", 0.94, 0.528, 11.983], ["P", 2.819, 10.675, 12.261], ["Si", 2.816, 5.194, 12.723], ["Co", 0.937, 6.339, 13.082], ["Si", 2.817, 7.678, 13.286], ["Si", 0.938, 2.087, 13.554], ["Co", 2.817, 3.24, 13.787], ["Si", 0.938, 4.476, 14.349], ["Si", 2.817, 10.241, 14.483], ["Co", 0.938, 0.187, 14.778], ["Si", 0.937, 7.034, 15.197], ["Si", 2.817, 1.428, 15.255], ["Co", 2.817, 8.297, 15.531], ["Si", 0.937, 9.538, 16.071], ["Si", 2.817, 3.903, 16.075], ["Co", 0.938, 5.146, 16.529], ["Si", 2.817, 6.422, 16.947], ["Si", 0.937, 0.784, 16.981], ["Co", 2.817, 2.038, 17.423], ["Si", 2.817, 8.908, 17.806], ["Si", 0.937, 3.284, 17.875], ["Co", 0.937, 10.16, 18.272], ["Si", 2.817, 0.141, 18.739], ["Si", 0.937, 5.788, 18.732], ["Co", 2.817, 7.051, 19.162], ["Si", 0.937, 8.294, 19.614], ["Si", 2.817, 2.658, 19.634], ["Co", 0.937, 3.916, 20.079], ["Si", 2.816, 5.171, 20.498], ["Si", 0.937, 10.792, 20.498], ["Co", 2.816, 0.769, 20.95], ["Si", 0.937, 2.022, 21.388], ["Si", 2.816, 7.662, 21.39], ["Co", 0.937, 8.913, 21.834]], "upper_crystal": {"fills_the_heights_above_A": 22.058, "vectors_A": [[3.7587, 0.0, 0.0], [0.0, 11.276, 0.0], [-1.8793, -3.1322, 0.8859]], "atoms_A": [["Co", 0.937, 5.155, 16.521], ["Si", 0.937, 5.782, 18.736], ["Si", 0.937, 7.034, 23.165]]}}, "run_times": ["r²SCAN relaxation between two leads, in our DFT code (112 atoms): 14 s on one H200.", "r²SCAN relaxation of a bicrystal and its third vector, in our DFT code, 4 runs (84 to 252 atoms): 21 to 364 s each on 32 vCPUs (AMD EPYC, AMD EPYC 9755, Intel Xeon).", "r²SCAN relaxation between two leads, in our DFT code, 2 runs (112 to 336 atoms): 124 to 935 s each on 32 vCPUs (AMD EPYC 9755).", "r²SCAN transmission in our DFT code, 2 runs (166 to 498 atoms): 120 to 837 s each on one H100.", "PBEsol transmission in our DFT code, 2 runs (166 to 498 atoms): 103 to 684 s each on one H100.", "LAK transmission in our DFT code, 2 runs (166 to 498 atoms): 148 to 2,497 s each on one H100.", "r²SCAN transmission in our DFT code (166 atoms): 601 s on 32 vCPUs (AMD EPYC).", "PBEsol transmission in our DFT code (166 atoms): 868 s on 32 vCPUs (AMD EPYC 9755).", "LAK transmission in our DFT code (166 atoms): 1,229 s on 32 vCPUs (AMD EPYC 9755)."]}